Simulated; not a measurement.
{"formula": "La12Fe2In3", "space_group": "I4/mmm", "property": "altermagnetism and spin splitting", "method": {"name": "r²SCAN", "program": "dft", "known_error": "Its classing of a given order agreed with a second analysis for all 137 antiferromagnets in our tests, so it is as sure as the calculated order and structure."}, "notes": ["These values belong to the calculated collinear order, which may well not be the real one, and another order would have others.", "The remaining notes are on the crystal's structure and ground state.", "r²SCAN puts the magnetic metals Cr, Fe and Co too low in energy beside many of their compounds, so one that has been made can seem unstable, most of all where that element is among its competing phases.", "r²SCAN can give a metal moments that are too large, or that the real one lacks, and can choose the wrong order."], "values": {"is_altermagnet": false, "largest_spin_moment_within_a_sphere_μB": 2.62}, "structure": {"cell": {"a": 9.977, "c": 11.031}, "sites": [["La", "8h", 0.3012, 0.3012, 0], ["La", "16n", 0, 0.2474, 0.2073], ["Fe", "4e", 0, 0, 0.392], ["In", "2a", 0, 0, 0], ["In", "4c", 0, 0.5, 0]], "relaxed_in": "r²SCAN", "starting_structure": "a guess, made by putting other elements into another crystal's structure, and relaxing or resizing it with learned potentials"}, "ground_state": {"method": "r²SCAN", "program": "dft", "energy_above_hull_meV_per_atom": 67, "magnetic_order": "antiferromagnetic"}, "notes_on_the_results": {"notes": ["In the calculated order, spins are parallel out to 2.38 Å, and opposed in all of the Fe–Fe pairs at 7.72 Å and in none at 8.65 Å. The real crystal's pattern can be another.", "It isn't an altermagnet, since a translation takes one spin's atoms to the other's, which makes the two spins' bands the same at every k-point. None of the orders that were searched is one."]}}